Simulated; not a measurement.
{"formula": "CuSnF6", "space_group": "P-1", "property": "dielectric response", "method": {"name": "r²SCAN finite displacements for the vibrations and the Born charges, by forces and Berry phases, and HSE06 perturbation theory for the electronic permittivity, at 0 K, in its magnetic order", "program": "dft", "known_error": "In our tests of this method on magnetic insulators in which HSE06 gave a value, most of them with a U, the electronic permittivity was typically 5% from the measured one (12 crystals, whose mean errors reached 10%), and the static one typically 7% (15, many measured at room temperature, whose mean errors reached 21%)."}, "notes": ["Perturbation theory here doesn't take r²SCAN with spin, so the electronic permittivity is HSE06's, on the same structure.", "The indices and the reflectance, at normal incidence, hold well below the gap and above the vibrations, and the polarisability is by Clausius and Mossotti's relation. A single permittivity is a mean over directions, and the single index and the reflectance follow from the mean electronic permittivity. The principal indices are listed lowest first, and the birefringence is their spread.", "Tensors have x along a and y in the plane of a and b, and a Born tensor is that of the atom at its site's listed position, with a row for each direction of the field. An element's sites are numbered in the structure's order.", "The listed frequencies are harmonic, at Γ and transverse, with each degenerate set given once. Stability away from Γ wasn't calculated.", "The values leave out spin–orbit coupling.", "The remaining notes are on the crystal's structure and ground state.", "r²SCAN can choose the wrong magnetic order, or give one to a crystal that really has none."], "caution": "Some of these results are doubtful; see the notes after them.", "structure": {"cell": {"a": 5.024, "b": 5.081, "c": 5.405, "alpha": 63.18, "beta": 89.67, "gamma": 62.09}, "sites": [["Cu", "1a", 0, 0, 0], ["Sn", "1f", 0.5, 0, 0.5], ["F", "2i", 0.1216, 0.1245, 0.2482], ["F", "2i", 0.2431, 0.1372, 0.7515], ["F", "2i", 0.4059, 0.4702, 0.2645]], "relaxed_in": "r²SCAN", "starting_structure": "a calculated one from the Materials Project"}, "values": {"static_permittivity": 5.34, "electronic_permittivity": 2.24, "ionic_permittivity": 3.11, "refractive_index": 1.5, "principal_refractive_indices": [1.478, 1.499, 1.51], "birefringence": 0.032, "reflectance_below_the_gap": 0.039, "electronic_polarisability_Å3_per_formula_unit": 7.32, "static_permittivity_tensor": [[5.16, -0.37, 0.29], [-0.37, 5.13, 0.27], [0.29, 0.27, 5.74]], "electronic_permittivity_tensor": [[2.24, 0.02, -0.01], [0.02, 2.2, 0.03], [-0.01, 0.03, 2.27]], "born_charges_e": [{"site": "Cu", "mean": 2.25, "tensor": [[2.29, 0.31, -0.03], [-0.14, 2.07, 0.17], [-0.1, 0.17, 2.39]]}, {"site": "Sn", "mean": 3.95, "tensor": [[4.06, -0.4, -0.02], [0.33, 3.75, 0.22], [0.09, 0.22, 4.05]]}, {"site": "F1", "mean": -1.06, "tensor": [[-1.23, -0.26, -0.53], [-0.28, -0.82, -0.29], [-0.55, -0.28, -1.12]]}, {"site": "F2", "mean": -1.05, "tensor": [[-1.19, 0.32, 0.53], [0.27, -0.86, -0.29], [0.51, -0.29, -1.11]]}, {"site": "F3", "mean": -0.99, "tensor": [[-0.76, -0.02, 0.03], [-0.08, -1.22, 0.39], [0.04, 0.38, -0.99]]}], "infrared_active_frequencies_cm-1": [137, 164, 166, 182, 203, 204, 236, 347, 354, 541, 547, 594], "permittivity_that_each_adds": [0.32, 0.31, 0.19, 0.53, 0.16, 0.45, 0.31, 0.08, 0.13, 0.26, 0.22, 0.13], "other_optical_frequencies_cm-1": [110, 129, 205, 258, 266, 273, 378, 480, 612], "highest_polar_longitudinal_frequency_cm-1": 656}, "ground_state": {"method": "r²SCAN", "program": "dft", "energy_above_hull_meV_per_atom": 0, "magnetic_order": "antiferromagnetic", "kind_of_order_is_decided_in_this_method": false}, "notes_on_the_results": {"notes": ["Of the 3.11 that the ions add to the mean permittivity, 0.53 comes from the vibration at 182 cm⁻¹ (kinetic energy 56% F, 32% Cu and 12% Sn), 0.45 from that at 204 cm⁻¹ (69% F, 17% Cu and 14% Sn) and 0.32 from that at 137 cm⁻¹ (88% F and 12% Cu). The polar vibrations' mean frequency, weighted by what each adds and taken over inverse squares, is 203 cm⁻¹.", "The lowest optical vibration's kinetic energy is 100% F, and the highest one's 100% F.", "Where the gap without exact exchange is narrow or closed, as it is here, HSE06's electronic permittivity can be far off.", "Whether it has a gap depends on its magnetic state, since it is a metal in at least one other that was tried.", "The structure's symmetry forbids piezoelectricity.", "For comparison, the crystal was relaxed again and calculated wholly in PBEsol, with a U of 7 eV on Cu. Its volume there is 2.2% larger. Its gap on the k-mesh is then 3.44 eV. That gives a mean electronic permittivity of 2.47 and a static one of 5.81, with the lowest vibration at 103 cm⁻¹. That relaxation, and any run in PBEsol with phonons or Berry phases, count in this record's times, but not in its values.", "The remaining notes are on the crystal's structure and ground state.", "The crystal's relaxation began in space group R-3 with 8 atoms in the primitive cell, and didn't keep that symmetry.", "The magnetic order is undecided, since the lowest states are too close to rank with confidence.", "Without a U, the gap in r²SCAN of a compound with moments on an open d shell can be several times too narrow."]}, "run_times": {"this_property": ["r²SCAN finite-difference Γ-point phonons with their ground state (16 atoms, 108 k-points, spin-polarised): 12 min on 16 vCPUs (Intel Xeon).", "r²SCAN single point with Berry-phase polarisation, 25 runs (16 atoms, 280 k-points, spin-polarised): 17 s to 2.0 min each on 16 vCPUs, summing to 17 min.", "HSE06 single point (16 atoms, 36 k-points, spin-polarised): 53 s on 16 vCPUs (Intel Xeon).", "HSE06 DFPT permittivity and Born charges with their ground state (16 atoms, 36 k-points, further k-points of its own for the field's response, spin-polarised): 4.4 min on 32 vCPUs (Intel Xeon).", "PBEsol+U single point, 4 runs (16 atoms, spin-polarised): from 6 s (24 k-points, light settings) to 23 s (48 k-points) on 4 vCPUs (AMD EPYC), summing to 66 s.", "PBEsol+U single point (16 atoms, 192 k-points, spin-polarised): 22 s on 16 vCPUs (AMD EPYC).", "PBEsol+U search for the lowest filling of the orbitals, 2 runs (16 atoms, 12 k-points, spin-polarised, light settings): 6 to 34 s each on 4 vCPUs (AMD EPYC).", "PBEsol+U relaxation (16 atoms, 48 k-points, spin-polarised, 7 steps): 13 s on 16 vCPUs (AMD EPYC).", "PBEsol+U single point with band energies, 2 runs (16 atoms, 192 k-points, spin-polarised): 14 s (bands at 44 k-points) and 31 s (bands at 133 k-points) on 16 vCPUs (AMD EPYC).", "PBEsol+U DFPT Γ-point phonons, permittivity and Born charges with their ground state (16 atoms, 48 k-points, further k-points of its own for the field's response, spin-polarised): 1.9 min on 16 vCPUs (AMD EPYC).", "Together these used 11 vCPU-hours."]}}